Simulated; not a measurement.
{"formula": "Ba4AsI5", "space_group": "C2/m", "property": "refractive index and optical absorption", "method": {"name": "r²SCAN+rVV10 by independent particles, moved to HSE06's gap, without excitons, local fields, phonons or spin–orbit coupling", "program": "dft", "known_error": "In our tests on 54 crystals with direct gaps over 1.2 eV, it missed the refractive index measured below the gap by 3% on average, while Abbe numbers were about a quarter too high, and absorption near the edge was often only half the measured."}, "notes": ["If p, d or f levels of I form a band edge, spin–orbit coupling mixes them, which can brighten a weak or forbidden transition, though not one that parity forbids, and can shrink the spread between polarisations.", "The onsets share the error of HSE06's gap. In our tests on 150 semiconductors to which it gave 1 to 4 eV, HSE06 missed the measured gap by 0.3 eV on average, and was up to about 1 eV too narrow in ionic ones.", "Coordinates of k are in the reciprocal axes of the conventional cell.", "The remaining notes are on the crystal's structure and ground state.", "The gap of a halide in r²SCAN+rVV10 is typically 25 to 35% too narrow, by our tests."], "caution": "Some of these results are doubtful; see the notes after them.", "values": {"refractive_index_at_long_wavelengths": 2.05, "electronic_permittivity": 4.21, "refractive_index_at_589_nm": 2.24, "refractive_index_at_589_nm_by_polarisation": {"perpendicular to the ab plane": 2.19, "along a": 2.25, "along b": 2.28}, "birefringence_at_long_wavelengths": 0.034, "birefringence_at_589_nm": 0.089, "abbe_number": null, "onset_of_direct_absorption_at_1_per_μm_eV": 2.3, "onset_above_band_gap_eV": 0.03, "onset_of_direct_absorption_at_10_per_μm_eV": 2.81, "direct_absorption_at_589_nm_per_μm": 0, "efficiency_of_an_ideal_solar_cell_0.5_μm_thick_by_direct_absorption_percent": 15.9}, "structure": {"cell": {"a": 21.4, "b": 4.931, "c": 9.474, "beta": 108.09}, "sites": [["Ba", "4i", 0.1613, 0, 0.1125], ["Ba", "4i", 0.497, 0, 0.765], ["As", "2a", 0, 0, 0], ["I", "2c", 0, 0, 0.5], ["I", "4i", 0.332, 0, 0.1473], ["I", "4i", 0.328, 0, 0.6318]], "relaxed_in": "r²SCAN+rVV10", "starting_structure": "a calculated one from the Alexandria database"}, "ground_state": {"method": "r²SCAN+rVV10", "program": "dft", "energy_above_hull_meV_per_atom": 53, "magnetic_order": "none"}, "notes_on_the_results": {"notes": ["Every transition is moved up by 0.42 eV, which makes the least direct gap 2.28 eV, as in HSE06. That is also its band gap, to within 0.02 eV.", "The transition across r²SCAN+rVV10's least direct gap, at the zone-boundary point k = (1, 0, 0), is weak: its Kane energy 2|p|²/m is 0.62 eV, as a mean over polarisations. The first transition at that point whose mean Kane energy is 1 eV or more lies 1.64 eV higher.", "Some polarisation reaches 1 per μm at 2.28 eV, and at 2.39 eV all of them do, a spread of 0.11 eV. The first polarisation lies along b and the last perpendicular to the bc plane, 90° apart.", "Up to 9 eV, the mean ε₂, smoothed by 0.1 eV, has peaks of 2.2 at 3.0 eV and 5.9 at 7.3 eV.", "The mean index rises by 0.1914 from 656 to 486 nm, for an Abbe number of 6.5, which doesn't count, since the crystal absorbs at or near those wavelengths.", "Sunlight (AM1.5G) offers 9.5 mA/cm² above the band gap of 2.27 eV, of which a film 500 nm thick on a mirror, with no reflection at its front, absorbs 8.8. With only the radiative loss of a perfect absorber with that gap, a film's efficiency would be 15.9%.", "Spin–orbit coupling, which is left out, narrows the least direct gap by 0.09 eV, and may move the onsets by as much."]}, "run_times": {"this_property": ["HSE06 single point with band energies (10 atoms, 30 k-points, bands at 6 k-points): 35 s on 32 vCPUs (Intel Xeon).", "r²SCAN+rVV10 single point with independent-particle optics (10 atoms, 36 k-points, 168 bands, k·p interpolation between the k-points): 1.7 min on 4 vCPUs (AMD EPYC).", "r²SCAN+rVV10 single point with independent-particle optics (10 atoms, 36 k-points, 1 k-point for the optics, 45 empty bands): 72 s on 4 vCPUs (AMD EPYC).", "Together these used 30 vCPU-minutes."]}}